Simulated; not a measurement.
{"material": "amorphous C₆₇H₃₃ at 2.654 g/cm³", "family": "covalent amorphous films", "design": {"base": "C", "second": "H", "second_percent": 33, "third": null, "third_percent": 0, "fourth": null, "fourth_percent": 0, "packing": 98}, "nominal_atomic_percent": {"C": 67.0, "H": 33.0}, "method": "One cell of this glass, which learned potentials quenched from the melt and DFT then relaxed. One cell's values scatter about the glass's. Springs hindered gas molecules from forming while it was hot, and where there is Si they also hinder any O from bonding to C or H. The density is an input. So fast a quench leaves far more dangling bonds than a real film has, and the composition may really crystallise or unmix. VASP then calculated the cells in r²SCAN+rVV10 at one k-point, without spin. A cell counts as relaxed if no force is over 0.15 eV/Å. A learned potential proposes how the ions follow a strain or a field, and directions in which it slides are pinned. That can leave one cell's modulus a fifth too high. The moduli are Voigt's averages, an upper bound. Neighbours are counted within 0.4 Å of the sum of their covalent radii but not across four-membered rings, and their means are over the atoms other than hydrogen. The mean bond length averages each kind of bond's median, and leaves out bonds to hydrogen. The formation energy is from the elements' crystals and molecules, whose runs had their own cutoff and k-meshes, with no correction. The electrons' responses are plain r²SCAN's. The spectrum is of independent electrons on a finer mesh, with the empty bands raised by HSE06's shift. The index is at 633 nm, from ε∞ in a finite field, with that spectrum's dispersion. A defect's absorption can pull a cell's index below √ε∞.", "check_against_measurements": {"summary": "Against measurements on deposited films, at their measured densities, this method's mean error, and its root-mean-square error in a change, were: Young's modulus 15% high and 31% (9 cases, and 4 with no value); index 31% high and 76% (10 cases, and 7 with no value); dielectric constant κ 4% low and 23% (13 cases, and 1 with no value). Over amorphous materials of all sorts, they were 1% high and 2% for 50 bond lengths, and 1% high and 13% for 53 coordination numbers. The index did no better than predicting no change. No formation energy or thermal conductivity was compared.", "properties": {"Young's modulus": {"bar": "missed, with an error in a change of 31%, against a bar of 22% and 143% for predicting no change", "least_change_taken_as_resolved": "37%"}, "dielectric constant κ": {"bar": "missed, with an error in a change of 23%, against a bar of 15% and 40% for predicting no change", "least_change_taken_as_resolved": "27%"}, "mean bond length": {"bar": "missed, with an error in a change of 2.7% among films, against a bar of 2% and 22% for predicting no change", "least_change_taken_as_resolved": "4%"}, "mean coordination number": {"bar": "missed, with an error in a change of 13% (15% among films), against a bar of 10% and 69% for predicting no change", "least_change_taken_as_resolved": "17%"}}, "failed": {"refractive index": "an error in a change of 76%, against a bar of 3.5% and 18% for predicting no change"}}, "atoms_in_the_cell": {"C": 88, "H": 44}, "density_g_per_cm3": 2.654, "youngs_modulus_gpa": 460.493, "mean_coordination": 3.727, "mean_bond_length_angstrom": 1.495, "formation_energy_ev_per_atom": 0.335, "pressure_gpa": 29.793, "bulk_modulus_gpa": 289.849, "shear_modulus_gpa": 186.403, "failures": [], "structure_from_the_learned_potential": {"cubic_cell_side_angstrom": 8.833, "positions_angstrom": {"C": [[4.269, 0.798, 4.638], [3.124, 1.551, 7.195], [7.077, 7.122, 6.274], [0.041, 5.704, 2.633], [2.276, 7.406, 0.522], [4.774, 4.299, 3.102], [8.301, 7.078, 2.671], [7.678, 2.419, 4.635], [4.515, 6.36, 6.324], [1.663, 7.754, 4.483], [5.37, 2.235, 6.228], [5.009, 1.166, 2.437], [8.301, 3.222, 2.355], [4.096, 2.644, 6.853], [4.077, 7.618, 2.958], [1.867, 0.928, 0.367], [6.471, 1.903, 4.158], [4.459, 6.731, 4.063], [0.874, 3.504, 4.412], [0.232, 2.688, 6.573], [2.171, 4.401, 6.29], [7.963, 7.611, 4.052], [3.65, 4.048, 6.394], [2.072, 3.381, 8.642], [0.396, 2.263, 7.979], [5.225, 5.99, 8.515], [4.611, 5.962, 1.029], [3.026, 1.623, 4.454], [4.726, 0.089, 3.409], [2.646, 5.075, 4.166], [1.157, 3.389, 5.776], [5.343, 1.835, 0.277], [0.604, 3.42, 0.135], [7.507, 6.31, 7.435], [0.758, 0.078, 8.547], [6.044, 4.177, 0.674], [3.317, 0.255, 6.795], [4.967, 4.683, 1.665], [6.533, 4.183, 7.026], [2.041, 1.996, 8.143], [2.335, 7.93, 6.914], [1.224, 1.484, 1.645], [6.448, 2.783, 0.676], [0.792, 7.691, 0.556], [8.392, 1.002, 8.573], [5.505, 4.496, 8.124], [4.279, 8.651, 5.777], [8.498, 4.638, 8.663], [2.912, 8.74, 0.854], [7.857, 4.727, 2.154], [0.435, 8.018, 1.986], [6.012, 4.579, 5.634], [2.752, 6.927, 8.005], [4.1, 5.26, 4.101], [4.203, 3.849, 7.793], [7.403, 0.02, 7.938], [0.299, 8.039, 4.869], [4.57, 4.964, 5.619], [8.603, 2.976, 3.801], [6.647, 2.656, 6.794], [7.215, 2.278, 1.838], [7.297, 6.699, 5.025], [6.942, 5.349, 4.751], [6.723, 0.028, 1.227], [7.845, 4.878, 7.293], [4.167, 6.526, 7.664], [5.348, 0.654, 1.115], [0.106, 0.62, 2.116], [4.385, 8.464, 0.683], [3.198, 4.081, 8.803], [2.45, 7.126, 5.584], [2.006, 5.633, 5.391], [7.468, 8.526, 6.531], [1.923, 3.516, 2.325], [7.345, 5.007, 0.77], [3.917, 7.263, 5.359], [5.383, 1.664, 5.032], [3.562, 4.964, 1.047], [0.752, 2.957, 1.625], [4.679, 7.288, 1.637], [1.895, 4.08, 3.576], [6.688, 6.542, 8.664], [1.062, 8.666, 7.096], [7.833, 1.025, 1.219], [7.845, 2.453, 5.984], [0.033, 8.421, 6.111], [6.242, 1.849, 2.857], [6.899, 8.014, 0.046]], "H": [[2.483, 6.693, 1.294], [5.534, 6.834, 4.146], [1.986, 1.419, 2.386], [3.015, 7.64, 2.887], [4.16, 1.843, 2.333], [2.835, 0.056, 1.916], [5.991, 3.672, 5.07], [2.147, 8.627, 4.083], [5.697, 3.924, 3.489], [5.713, 8.557, 3.695], [5.636, 6.677, 6.339], [2.772, 1.666, 3.422], [5.287, 8.617, 6.168], [0.926, 5.718, 5.267], [6.925, 0.389, 5.899], [2.15, 1.301, 4.993], [2.854, 3.246, 1.89], [6.454, 5.392, 3.804], [7.819, 4.735, 4.605], [6.987, 4.79, 2.752], [0.184, 6.893, 0.196], [2.822, 5.111, 1.81], [7.387, 6.982, 2.113], [7.22, 2.791, 8.769], [0.398, 5.451, 3.61], [6.758, 8.414, 2.195], [0.376, 5.451, 8.773], [8.723, 0.861, 3.151], [0.921, 5.674, 1.995], [4.615, 8.219, 8.477], [5.734, 7.295, 1.857], [1.795, 4.673, 7.261], [5.372, 1.488, 8.099], [1.296, 0.825, 6.712], [7.334, 8.499, 3.923], [4.382, 2.305, 0.433], [2.129, 6.054, 7.803], [8.474, 6.769, 7.613], [3.216, 2.641, 4.738], [1.362, 7.891, 2.502], [8.519, 4.773, 6.463], [1.678, 7.001, 3.71], [4.159, 3.411, 3.128], [6.799, 2.081, 7.665]]}}, "structure_relaxed_by_dft": {"cubic_cell_side_angstrom": 8.833, "positions_angstrom": {"C": [[4.246, 0.795, 4.618], [3.113, 1.555, 7.18], [7.136, 7.132, 6.284], [0.034, 5.721, 2.638], [2.275, 7.393, 0.517], [4.776, 4.297, 3.119], [8.282, 7.09, 2.685], [7.667, 2.422, 4.628], [4.526, 6.359, 6.307], [1.668, 7.749, 4.47], [5.356, 2.228, 6.224], [5.002, 1.163, 2.419], [8.286, 3.233, 2.352], [4.091, 2.649, 6.867], [4.068, 7.605, 2.945], [1.875, 0.931, 0.378], [6.457, 1.887, 4.154], [4.46, 6.729, 4.058], [0.848, 3.543, 4.401], [0.228, 2.691, 6.563], [2.172, 4.398, 6.291], [7.957, 7.634, 4.069], [3.646, 4.051, 6.405], [2.073, 3.381, 8.64], [0.394, 2.262, 7.981], [5.233, 5.989, 8.513], [4.621, 5.959, 1.029], [3.011, 1.634, 4.447], [4.707, 0.089, 3.393], [2.645, 5.104, 4.15], [1.148, 3.394, 5.762], [5.345, 1.827, 0.264], [0.608, 3.415, 0.157], [7.517, 6.302, 7.437], [0.764, 0.078, 8.557], [6.049, 4.174, 0.676], [3.333, 0.262, 6.79], [4.975, 4.679, 1.672], [6.532, 4.174, 7.025], [2.033, 1.993, 8.131], [2.348, 7.937, 6.91], [1.226, 1.476, 1.664], [6.446, 2.78, 0.668], [0.794, 7.688, 0.565], [8.394, 1.002, 8.581], [5.505, 4.49, 8.128], [4.288, 8.648, 5.757], [8.507, 4.634, 8.661], [2.918, 8.728, 0.847], [7.857, 4.741, 2.151], [0.425, 8.018, 1.993], [6.018, 4.576, 5.633], [2.745, 6.916, 7.998], [4.1, 5.266, 4.107], [4.202, 3.831, 7.81], [7.411, 0.019, 7.948], [0.316, 8.08, 4.863], [4.575, 4.966, 5.629], [8.573, 3.0, 3.797], [6.639, 2.642, 6.784], [7.209, 2.284, 1.835], [7.283, 6.721, 5.036], [6.946, 5.359, 4.761], [6.723, 0.031, 1.236], [7.846, 4.866, 7.292], [4.172, 6.53, 7.664], [5.351, 0.649, 1.103], [0.104, 0.619, 2.127], [4.393, 8.456, 0.674], [3.205, 4.06, 8.832], [2.446, 7.135, 5.586], [1.999, 5.639, 5.408], [7.5, 8.524, 6.543], [1.897, 3.546, 2.332], [7.349, 5.014, 0.764], [3.906, 7.263, 5.351], [5.367, 1.657, 5.028], [3.574, 4.969, 1.052], [0.747, 2.946, 1.637], [4.688, 7.287, 1.636], [1.879, 4.106, 3.573], [6.698, 6.533, 8.668], [1.078, 8.681, 7.103], [7.831, 1.03, 1.232], [7.838, 2.438, 5.978], [0.062, 8.441, 6.11], [6.229, 1.848, 2.853], [6.922, 8.004, 0.06]], "H": [[2.477, 6.678, 1.29], [5.534, 6.842, 4.143], [1.988, 1.415, 2.414], [3.007, 7.583, 2.861], [4.154, 1.84, 2.297], [2.831, 0.028, 1.91], [6.024, 3.672, 5.069], [2.175, 8.591, 4.027], [5.706, 3.94, 3.506], [5.69, 8.558, 3.687], [5.589, 6.664, 6.311], [2.884, 1.846, 3.407], [5.302, 8.594, 6.125], [0.915, 5.725, 5.273], [6.946, 0.377, 5.905], [2.081, 1.247, 4.835], [2.821, 3.278, 1.876], [6.447, 5.413, 3.819], [7.828, 4.756, 4.602], [6.989, 4.818, 2.752], [0.187, 6.886, 0.211], [2.86, 5.133, 1.837], [7.363, 6.984, 2.134], [7.216, 2.792, 8.759], [0.377, 5.458, 3.616], [6.756, 8.434, 2.211], [0.393, 5.443, 8.769], [8.719, 0.853, 3.164], [0.911, 5.698, 1.996], [4.634, 8.199, 8.471], [5.74, 7.29, 1.868], [1.793, 4.563, 7.288], [5.392, 1.479, 8.084], [1.32, 0.84, 6.746], [7.335, 8.53, 3.947], [4.372, 2.279, 0.409], [2.126, 6.042, 7.788], [8.497, 6.753, 7.603], [3.151, 2.602, 4.892], [1.345, 7.887, 2.519], [8.516, 4.777, 6.458], [1.666, 6.953, 3.732], [4.161, 3.406, 3.157], [6.8, 2.055, 7.648]]}}, "run_times": ["melt and quenches on learned NEPs in LAMMPS, and an anneal on PET-MAD-S 1.6, 6 runs (128 to 132 atoms): 4,743 to 6,124 s each on 4 vCPUs (Intel Xeon).", "r²SCAN+rVV10 relaxation in VASP, 6 runs (128 to 132 atoms): 309 to 1,400 s each on 16 vCPUs (AMD EPYC, Intel Xeon).", "r²SCAN response to a field in VASP, with no result, 2 runs: 52 to 75 s each on 16 vCPUs (AMD EPYC, Intel Xeon).", "r²SCAN+rVV10 elastic constants in VASP, 6 runs (128 to 132 atoms): 468 to 2,536 s each on 16 vCPUs (AMD EPYC, Intel Xeon).", "HSE06 levels in VASP, 4 runs (128 to 132 atoms): 53 to 348 s each on 16 vCPUs (AMD EPYC, Intel Xeon).", "r²SCAN optical spectrum in VASP, 4 runs (128 to 132 atoms): 260 to 953 s each on 16 vCPUs (AMD EPYC, Intel Xeon).", "r²SCAN response to a field in VASP, 2 runs (128 to 132 atoms): 627 to 1,078 s each on 16 vCPUs (AMD EPYC, Intel Xeon).", "r²SCAN+rVV10 force constants in VASP, 2 runs (128 to 132 atoms): 474 to 501 s each on 16 vCPUs (AMD EPYC, Intel Xeon)."]}